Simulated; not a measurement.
{"formula": "K3Tb3ThSe8", "space_group": "R-3m", "property": "band gap", "method": {"name": "HSE06, without phonons or spin–orbit coupling, but for the values that name the coupling", "program": "our DFT code", "known_error": "In our tests on six semiconductors with 4f electrons in the core, HSE06's gap was narrower than the measured one, mostly an edge of absorption, by 0.35 eV on average and by up to 0.6."}, "notes": ["Real 4f levels can lie within the gap, and absorb light below it.", "The remaining notes are on the crystal's structure and ground state.", "Tb is calculated as trivalent, with its 4f electrons held in the core, so their moment and levels are left out. Its PAW file is pslibrary's, regenerated with an added f projector that was set by agreement with VASP.", "The ground state's values with spin–orbit coupling are our DFT code's without it, plus the changes that VASP finds in r²SCAN, since our DFT code can't add it with our PAW files that hold 4f electrons in the core."], "caution": "The crystal's structure or ground state is in some doubt; see the notes after the results.", "values": {"band_gap_eV": 2.75, "gap_type": "direct", "valence_top_at": "Γ", "conduction_bottom_at": "Γ", "least_direct_gap_eV": 2.75, "band_gap_with_spin_orbit_eV": 2.59, "least_direct_gap_with_spin_orbit_eV": 2.59}, "structure": {"cell": {"a": 8.376, "c": 22.876}, "sites": [["K", "9d", 0.5, 0, 0.5], ["Tb", "9e", 0.5, 0, 0], ["Th", "3a", 0, 0, 0], ["Se", "6c", 0, 0, 0.2644], ["Se", "18h", 0.1648, 0.8352, 0.5974]], "relaxed_in": "r²SCAN+rVV10", "starting_structure": "a calculated one from the Alexandria database"}, "ground_state": {"method": "r²SCAN+rVV10", "program": "our DFT code", "energy_above_hull_meV_per_atom": 24, "band_gap_eV": 2.32, "band_gap_with_spin_orbit_eV": 2.16, "magnetic_order_without_4f_moments": "none"}, "notes_on_the_results": {"notes": ["The gap with spin–orbit coupling is HSE06's, less the 0.16 eV that the coupling takes from the gap in VASP's r²SCAN on this structure. That is only an estimate, and may be too wide, since VASP's band edges weren't searched for. The least direct gap with it is estimated in the same way. The coupling can't be added in our DFT code, since our PAW files with 4f electrons in the core are only scalar-relativistic.", "The remaining notes are on the crystal's structure and ground state.", "The ground state's band edges weren't searched for again with spin–orbit coupling, so its gap with that may be too wide."]}, "run_times": {"this_property": ["Our DFT code, HSE06 single point with band energies (15 atoms, 25 k-points, bands at 3 k-points): 2.8 min on 16 vCPUs (Intel Xeon)."]}}